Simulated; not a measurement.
{"material": "amorphous Si₇₂B₂₈ oxide", "nominal_atomic_percent": {"B": 9.79, "O": 65.03, "Si": 25.17}, "how_its_cells_were_made": "The learned potential PET-MAD-S 1.6 cooled 6 melts of about 102 atoms (starting temperature 4400 to 4500 K) at 120 K/ps, with its pressure corrected to DFT's, to 45% of their starting temperature, and then to 300 K in a few ps. VASP, in r²SCAN+rVV10 without spin, then relaxed each glass's atoms and volume at 0 K. Springs kept the hot anions from pairing. So fast a quench leaves more disorder than a real glass has, and the composition may really crystallise or unmix.", "caution": "Some of these results are doubtful; see the notes after them.", "cell": "Number 3 of 6. One cell's values scatter about the glass's.", "atoms_in_the_cell": {"B": 10, "O": 67, "Si": 26}, "structure": {"method": "A learned potential's quench, last relaxed in r²SCAN+rVV10 by our DFT code.", "cubic_cell_side_angstrom": 11.271, "positions_angstrom": {"B": [[8.6, 2.67, 10.14], [0.19, 10.35, 8.99], [4.26, 8.94, 4.26], [10.36, 3.1, 7.05], [0.54, 10.99, 3.84], [4.23, 7.08, 8.84], [1.68, 4.52, 0.43], [1.39, 3.9, 7.9], [8.72, 3.72, 5.25], [4.15, 7.25, 2.42]], "O": [[0.78, 5.26, 1.13], [1.45, 3.17, 0.32], [1.11, 9.8, 3.48], [0.29, 10.03, 0.63], [10.27, 8.79, 4.7], [0.51, 0.06, 5.15], [1.13, 7.34, 3.9], [2.19, 4.16, 6.82], [0.04, 3.71, 7.83], [2.0, 4.99, 4.38], [11.06, 7.63, 10.88], [4.15, 1.03, 3.25], [9.45, 5.51, 1.04], [1.81, 0.73, 1.12], [3.96, 5.75, 8.79], [3.8, 9.23, 5.51], [7.88, 7.85, 5.01], [2.82, 5.06, 11.13], [8.44, 2.45, 4.73], [2.72, 2.94, 2.5], [8.3, 8.44, 9.16], [9.11, 9.24, 0.32], [0.23, 6.11, 6.02], [10.32, 7.88, 7.54], [8.42, 2.65, 0.17], [5.8, 11.16, 1.5], [6.72, 9.7, 10.81], [0.88, 0.25, 8.98], [1.01, 2.67, 4.97], [3.66, 3.03, 4.95], [5.67, 0.84, 10.29], [3.35, 1.18, 9.15], [6.16, 5.93, 4.02], [4.79, 7.63, 9.97], [8.6, 10.76, 4.44], [4.2, 8.08, 1.35], [2.96, 10.3, 7.7], [8.76, 2.72, 8.93], [1.05, 6.71, 8.65], [4.32, 5.9, 2.24], [8.61, 1.27, 2.43], [1.58, 8.29, 6.61], [3.97, 7.75, 3.68], [10.54, 1.77, 6.71], [2.01, 3.9, 9.09], [4.57, 3.41, 9.7], [5.29, 3.53, 2.98], [2.38, 7.91, 10.75], [4.16, 10.01, 10.96], [3.88, 1.97, 0.4], [6.79, 5.1, 1.56], [5.08, 9.84, 3.62], [10.65, 8.18, 2.18], [1.95, 1.32, 6.93], [7.57, 7.18, 0.13], [3.93, 7.86, 7.75], [10.29, 3.29, 1.99], [0.92, 9.22, 9.15], [8.6, 9.6, 6.73], [10.81, 5.35, 3.46], [10.44, 1.11, 0.53], [8.21, 6.89, 2.75], [9.43, 3.87, 6.4], [10.13, 10.28, 8.74], [6.53, 0.81, 3.92], [8.34, 4.94, 4.67], [11.21, 0.44, 2.86]], "Si": [[0.69, 5.91, 4.46], [3.39, 4.53, 9.67], [10.59, 8.74, 0.69], [2.23, 3.69, 5.3], [7.99, 6.17, 1.32], [1.05, 7.8, 9.87], [0.48, 7.23, 7.18], [5.59, 10.76, 11.22], [3.88, 8.41, 11.08], [7.9, 8.62, 10.72], [8.78, 9.26, 5.16], [10.66, 4.87, 1.91], [3.06, 8.9, 6.89], [9.44, 2.09, 1.34], [7.71, 6.4, 4.22], [9.32, 9.03, 8.06], [0.3, 0.23, 1.27], [5.4, 0.03, 3.06], [4.41, 1.85, 10.15], [8.12, 1.02, 3.97], [0.65, 1.43, 5.96], [5.63, 5.09, 2.72], [0.13, 8.53, 3.57], [2.32, 0.41, 8.22], [2.46, 2.19, 1.1], [4.02, 2.63, 3.43]]}}, "density": {"method": "The volume that VASP's r²SCAN+rVV10 gave after the learned potential's quench.", "known_error": "It was 4% from the measured density (root mean square) in 45 oxide glasses and dense films.", "g_per_cm3": 2.22}, "thermal_conductivity": {"method": "Calculated by the harmonic theory of Allen and Feldman, in r²SCAN+rVV10 without spin, by our plane-wave PAW DFT code. That relaxed the cell's atoms again at its volume, to 0.003 eV/Å, and found its force constants by perturbation theory, at 500 eV and Γ. They were interpolated to 4×4×4 wavevectors, with the long-ranged forces of the Born charges. A mode's diffusivity sums its couplings to the others by the heat flux, and we gave that sum's delta function a Gaussian's standard deviation of 1.6 meV, which is four spacings of the lower half of the modes. The modes have Bose–Einstein statistics, and the structure is frozen at every temperature. Anharmonicity, the long free paths of sound waves, any electrons' heat and a film's interfaces are left out.", "known_error": "It usually reads low, and it failed its check on films. For about 55 bulk oxide glasses at room temperature, it gave a median 0.8 of the measured value, and 0.65 to 1.1 for eight in ten. About a quarter of those were measured as diffusivities, which we multiplied by our own heat capacities. For 19 oxide and nitride films the median was 0.8 too, but that range was 0.5 to 1.6, and it predicted the changes between one laboratory's films no better than assuming none. In–Zn and In–Ga–Zn oxides read 0.45 to 0.75, and no oxide of Hf or Zr could be checked. Other temperatures are nearly unchecked, and the cold values can be much lower still, as Si₃N₄'s was at 100 K.", "at_300_k_w_per_m_k": 0.854, "along_x_y_and_z_at_300_k_w_per_m_k": [0.707, 0.983, 0.872], "by_temperature_w_per_m_k": {"100 K": 0.423, "150 K": 0.588, "200 K": 0.704, "250 K": 0.789, "300 K": 0.854, "400 K": 0.945, "500 K": 1.0, "600 K": 1.04}}, "dielectric_response": {"method": "Perturbation theory in r²SCAN+rVV10 by our DFT code, on a shifted 2×2×2 mesh, with the ions' part from the harmonic modes at Γ. One soft mode can dominate that part in a cell.", "known_error": "These weren't themselves checked against measurements. In 356 oxide cells both constants were a median 2% above those of a method in VASP, whose static constant erred by about 25% against measured oxides. That one was 1.6 to 1.8 times too high for five of nine films with much La or Zr, and only 0.4 to 0.6 of the four highest measured constants, those of Nb₂O₅, SrTa₂O₆, LaLuO₃ and a bismuth borate.", "electronic_dielectric_constant": 2.19, "static_dielectric_constant": 3.9, "mean_born_charges_e": {"B": 2.21, "O": -1.58, "Si": 3.23}}, "notes_on_the_results": {"caution": ["In this cell, as last relaxed in r²SCAN+rVV10 by our DFT code, boron has only two neighbours within 2 Å at 1 of 10 sites. The learned potential's fast quench often leaves such atoms, which a real glass needn't have. In r²SCAN+rVV10, cells with them typically have a harmonic mode at 1,800 to 2,100 cm⁻¹, which cells without them lack."]}, "run_times": ["r²SCAN+rVV10 relaxation, perturbation theory with a field and Allen–Feldman sums in our DFT code (103 atoms): 445 s on 16 vCPUs (AMD EPYC)."]}